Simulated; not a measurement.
{"formula": "SrCuNi2F8", "space_group": "Cmmm", "property": "orbital make-up of the electronic states", "method": {"name": "r²SCAN+U (U = 3 eV on Cu and 2.4 eV on Ni), with Löwdin's projections of the states", "program": "our DFT code", "known_error": "In our tests on eleven compounds of Cr to Ni, VASP's U, which acts on other orbitals than our DFT code's, gave the d states 1 to 9 points more of the valence edge, in one made the lowest empty state another band's, and moved the d states' centre up by up to 0.4 eV and the anion's p down by up to 0.6 in the five where those were compared, while another choice of orbitals often changes a share by 10 to 60% of itself."}, "notes": ["Our DFT code projects the states on free atoms' orbitals, made orthogonal by Löwdin's method, and our own script averages over energy, so counts and shares are approximate.", "A shell's centre is the mean energy of the middle 80% of its filled states, over all its element's atoms, and its marks are the means around their 10% and 90% points. Its count includes its share of the bonds, so a formally empty shell has one too.", "What a shell has below the lowest energy that is counted, as in the 2s bands of N, O and F, is left out, so its count can be short.", "Energies are from the valence-band top, and states are counted down to −12 eV. A shell may have gaps between its marks, so its centre is a mean and needn't be a level. Weight in a distant band can pull a mark far out, and the centre too.", "The U lowers the filled states of the shell that it acts on and raises the empty ones, so these figures depend on its size.", "The shares of the highest filled and the lowest empty state are means over any states that are degenerate with them. Those within 0.3 eV can differ, since a flatter band nearby can outweigh that state.", "The rest of the states lies in shells that aren't named, such as most elements' outer s, or in no orbital, as between the atoms. Most metals' empty p shells aren't projected on, so their neighbours' counts and shares take in part of that weight.", "The empty d shell of Sr is projected on for the shares, and not for the counts.", "The d shell of Sr is wide enough to take in part of the neighbours' states, so its weight in the filled states can be too high.", "The remaining notes are on the crystal's structure and ground state.", "In our tests on five chlorides and bromides, the gap in r²SCAN with a U was up to 1.5 eV too narrow. We have tested no fluoride, whose gap may be several eV too narrow.", "r²SCAN+U can choose the wrong magnetic order, or give one to a crystal that really has none.", "Where Cu is beyond divalent, the gap and the moments can be false: r²SCAN with a U gave both to LaCuO₃, whose films are paramagnetic metals (Wang et al., arXiv:2504.07369, 2025)."], "caution": "The crystal's structure or ground state is in some doubt; see the notes after the results.", "values": {"filled_shells": {"Cu 3d": {"electrons_per_atom": 9.1, "centre_eV": -2.84, "lower_mark_eV": -5.3, "upper_mark_eV": -0.9}, "Ni 3d": {"electrons_per_atom": 8.1, "centre_eV": -1.75, "lower_mark_eV": -4.6, "upper_mark_eV": -0.4}, "F 2p": {"electrons_per_atom": 5.7, "centre_eV": -2.86, "lower_mark_eV": -4.8, "upper_mark_eV": -1.0}}, "shares_within_0.3_eV_of_the_valence_band_top_percent": {"Ni 3d": 44, "F 2p": 36, "Cu 3d": 18, "the rest": 1}, "shares_within_0.3_eV_of_the_conduction_band_bottom_percent": {"Cu 3d": 79, "F 2p": 17, "Ni 3d": 1, "the rest": 3}, "shares_of_the_highest_filled_state_percent": {"F 2p": 39, "Cu 3d": 37, "Ni 3d": 21, "Sr 4d": 1, "the rest": 2}, "shares_of_the_lowest_empty_state_percent": {"Cu 3d": 81, "F 2p": 16, "the rest": 3}}, "structure": {"cell": {"a": 6.753, "b": 7.184, "c": 6.496}, "sites": [["Sr", "2a", 0, 0, 0], ["Cu", "2d", 0, 0, 0.5], ["Ni", "4l", 0, 0.5, 0.2666], ["F", "4i", 0, 0.3326, 0], ["F", "4j", 0, 0.316, 0.5], ["F", "8o", 0.2047, 0, 0.2907]], "relaxed_in": "r²SCAN+U (U = 3 eV on Cu and 2.4 eV on Ni)", "starting_structure": "a calculated one from the Alexandria database"}, "ground_state": {"method": "r²SCAN+U", "program": "our DFT code", "energy_above_hull_meV_per_atom": 94, "magnetic_order": "antiferromagnetic"}, "notes_on_the_results": {"notes": ["The remaining notes are on the crystal's structure and ground state.", "The electrons with a U may settle in several states, and this is the lowest that a search found in this cell."]}, "run_times": {"this_property": ["Our DFT code, r²SCAN+U single point with density of states, 2 runs (24 atoms, 5×5×5 k-mesh, 10×10×10 k-mesh for the density of states, spin-polarised): 1.8 to 2.0 min each on 16 vCPUs (AMD EPYC).", "Of these, the runs added for the analysis of the shells (methods run: r²SCAN+U) used 28 vCPU-minutes.", "Of these, the runs added for the analysis of the band edges (methods run: r²SCAN+U) used 32 vCPU-minutes.", "A calculation may also rest on runs that weren't added for it."]}}